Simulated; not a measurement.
{"formula": "KCN7", "space_group": "P2_1/c", "property": "Bader charges", "method": {"name": "r²SCAN, with Bader's analysis of the density", "program": "our DFT code", "known_error": "In our tests on over 100 crystals, our DFT code's and VASP's mean charges of an element differed by 0.01 e in the median, and by about 0.3 e at most, in perchlorates, where our DFT code's match a calculation with all the electrons."}, "notes": ["Sites are numbered by element in the order of the structure's list, and are given only where an element's atoms differ by 0.05 e or more.", "A Bader charge is not an oxidation state: in a salt it's usually smaller, and in an alloy it also counts how the atoms share the space.", "Our own script averages the atoms' charges, and gives any maximum of the density on a bond between two like atoms of a non-metal or metalloid to those atoms.", "The remaining notes are on the crystal's structure and ground state.", "The gap in r²SCAN is typically 20 to 30% too narrow, by our tests."], "values": {"mean_charges_e": {"K": 0.89, "C": 1.52, "N": -0.34}, "charges_of_unlike_sites_e": {"N1": -0.19, "N2": -0.19, "N3": -0.77, "N4": -0.76, "N5": -0.49, "N6": 0.12, "N7": -0.15}, "mean_basin_volumes_Å3": {"K": 21.5, "C": 5.4, "N": 14.7}}, "structure": {"cell": {"a": 9.837, "b": 6.322, "c": 8.561, "beta": 95.66}, "sites": [["K", "4e", 0.1701, 0.233, 0.0749], ["C", "4e", 0.2828, 0.6874, 0.2598], ["N", "4e", 0.1141, 0.7239, 0.3905], ["N", "4e", 0.1613, 0.5875, 0.8616], ["N", "4e", 0.1896, 0.5756, 0.3271], ["N", "4e", 0.2696, 0.6046, 0.7779], ["N", "4e", 0.3795, 0.584, 0.1795], ["N", "4e", 0.4603, 0.2331, 0.956], ["N", "4e", 0.4595, 0.6926, 0.112]], "relaxed_in": "r²SCAN", "starting_structure": "a measured one from the Crystallography Open Database"}, "ground_state": {"method": "r²SCAN", "program": "our DFT code", "energy_above_hull_meV_per_atom": 384, "magnetic_order": "none"}, "run_times": {"this_property": ["Our DFT code, r²SCAN single point with Bader charges (36 atoms, 72 k-points): 19 s on 16 vCPUs (AMD EPYC)."]}}